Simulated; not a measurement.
{"material": "ZrC on AlP(110)", "family": "semiconductors under one contact", "design": {"semiconductor": "AlP", "face": "(110)", "contact": "ZrC"}, "name": "ZrC on AlP(110)", "semiconductor": "AlP", "semiconductor_face": "(110)", "contact": "ZrC", "contact_structure": "rock salt", "contact_space_group": "Fm-3m", "spin": "none, so any magnetic order is left out", "terminating_element": null, "segregated_element": null, "method": "Periodic cells of alternating semiconductor and contact, each with two interfaces and its own orientation of the contact, which takes the strain. The learned potential PET-MAD chose each cell's endings and arrangement. Our DFT code then relaxed all but the semiconductor's middle in r²SCAN (PAW, 480 eV). A barrier joins r²SCAN's Fermi level to the bulk's HSE06 band edges through the electrostatic potential in that middle, with spin–orbit coupling in the valence edge. It and the interface energy are means of the cell's two interfaces. The interface energy is against the bulk semiconductor and the strained contact, whose strain energy is the learned potential's, at the chemical potentials given, which are in the middle of any range that is left free, and against the pure element for any added atoms. That with no reservoir has each cell at the potentials that favour it least, of those that the two crystals allow. A relaxation has settled once its forces are under 0.12 eV/Å and the next step promises under 0.03 eV, or once they are under 0.35 eV/Å and two steps have gained under 0.03 eV.", "check_against_measurements": {"summary": "The calculated electron barriers were compared with 84 published values, for cleanly laid metals and a few silicides on 16 semiconductors, and their difference between two semiconductors under one contact was 0.42 eV off (root mean square), or 0.38 eV without two partly finished cases. Diamond, SiC, GaN and ZnO were then set aside, as their barriers had been 0.6 to 1.2 eV off in separate checks of changing the contact, and on the other eleven it was 0.30 eV off, against 0.58 eV for predicting none, with barriers that were 0.16 eV too low on average, and nearly 0.4 eV on ZnS, ZnTe and CdTe. The difference between two contacts on one III–V crystal was worse than predicting none, and so was that between two nitrides or other such compounds on Si or Ge. On Ge, counting a later comparison, six of the seven contacts that were calculated under 0.35 eV measure 0.49 to 0.60. The ordered alloys, InAs, GaSb, AlSb, AlP, BP, BAs, BeTe, CdSe, the polar faces of CdS, compound contacts on any of these but Si and Ge, hole barriers, interface energies and the effect of changing the face are unchecked.", "properties": {"electron barrier": {"bar": "missed, with an error in a change of 0.42 eV, against a bar of 0.40 and 1.50 for predicting no change, once two partly finished cases are counted", "least_change_taken_as_resolved": "0.45 eV"}}, "failed": {"a barrier's change between two contacts on one III–V crystal": "an error in a change of 0.22 eV, against a bar of 0.40 and 0.17 for predicting no change", "a barrier's change between two nitrides or other such compounds on Si or Ge": "an error in a change of 0.36 eV, against a bar of 0.40 and 0.26 for predicting no change"}}, "notes": ["with one cell, the barrier is that of the arrangement found, and another search could give a different one", "every interface is clean and at 0 K; the search lets the outer 3 to 4 Å of each crystal mix, which for a reactive metal can take up most or all of the contact, as that may be only 11 Å thick", "the search is short and can miss the lowest arrangement, and the barriers have no image lowering or band bending", "the k-mesh is shifted to leave out the zone's centre, so states at a band's very edge aren't sampled; a negative barrier means that the Fermi level lies in the band, and its size is rough", "VASP supplied the band edges' small steps from the k-mesh to the true extrema, and the spin–orbit shift"], "electron_barrier_eV": 0.53, "hole_barrier_eV": 1.73, "hse06_band_gap_eV": 2.26, "interface_energy_J_per_m2": 1.23, "interface_energy_with_no_reservoir_J_per_m2": 2.23, "values_are": "means over the cells", "cells_without_a_result": 0, "barrier_standard_error_eV": 0.14, "barrier_standard_error_is": "from the 0.14 eV by which such a contact's cells usually scatter", "chemical_potentials_against_the_elements_eV": {"Al": -0.75, "P": -0.75, "Zr": -1.07, "C": -1.07}, "cells": [{"contact_face": "(110)", "contact_strains_percent": [0.6, 0.6], "area_angstrom2": 63.5, "formula": "C26Al41P43Zr32", "electron_barrier_eV": 0.53, "hole_barrier_eV": 1.73, "interface_energy_J_per_m2": 1.23, "k_mesh": [4, 4, 1], "largest_force_eV_per_angstrom": 0.035, "relaxation_settled": true, "thickest_mixed_layer_angstrom": 0.0, "contact_atoms": 58, "contact_atoms_over_3.6_angstrom_from_the_semiconductors": 34, "structure_from_the_learned_potential": {"lattice_angstrom": [[3.869, 5.472, 0.0], [-7.738, 5.472, 0.0], [0.24, 2.212, 39.703]], "species": ["Zr", "Zr", "Zr", "Zr", "C", "C", "C", "C", "Zr", "Zr", "C", "Zr", "Zr", "P", "P", "Al", "Al", "P", "Al", "P", "Al", "P", "P", "Al", "P", "Al", "P", "Al", "P", "Al", "P", "Al", "Al", "Al", "P", "Al", "P", "P", "Al", "P", "Al", "P", "Al", "P", "Al", "P", "Al", "P", "Al", "P", "Al", "P", "Al", "P", "Al", "P", "Al", "P", "Al", "P", "Al", "P", "Al", "P", "Al", "P", "Al", "P", "Al", "P", "Al", "P", "Al", "P", "Al", "P", "Al", "P", "Al", "P", "P", "P", "P", "Al", "Al", "Al", "Al", "Al", "P", "Al", "P", "P", "P", "Al", "Al", "P", "P", "Zr", "Zr", "Zr", "Zr", "C", "C", "C", "C", "C", "Zr", "Zr", "Zr", "Zr", "Zr", "Zr", "Zr", "Zr", "C", "C", "C", "C", "Zr", "Zr", "Zr", "Zr", "C", "C", "C", "C", "Zr", "Zr", "Zr", "Zr", "C", "C", "C", "C", "Zr", "Zr", "Zr", "Zr", "C", "C", "C", "C"], "cartesian_positions_angstrom": [[2.442, 5.839, -17.096], [-3.427, 5.8, -17.081], [0.445, 3.1, -17.022], [-1.458, 8.605, -16.996], [-5.351, 7.198, -16.897], [-3.435, 9.875, -16.885], [0.459, 7.187, -16.842], [-1.448, 4.512, -16.837], [-6.223, 5.743, -15.418], [-2.588, 3.204, -15.42], [-4.342, 4.518, -15.36], [-4.344, 8.46, -15.362], [-0.417, 5.857, -15.34], [-0.587, 1.716, -14.809], [-2.185, 7.344, -14.159], [0.922, 3.504, -13.99], [-3.756, 5.525, -13.744], [1.535, 6.758, -13.46], [3.256, 5.073, -13.454], [-5.566, 6.956, -13.234], [-1.957, 8.3, -11.852], [0.002, 4.009, -11.759], [-3.845, 4.173, -11.731], [-1.985, 2.714, -11.568], [-3.879, 9.618, -11.394], [-5.771, 8.21, -11.29], [-1.912, 6.875, -9.877], [-0.008, 5.463, -9.792], [1.915, 6.827, -9.651], [-3.833, 5.476, -9.722], [-5.78, 6.792, -9.482], [-3.87, 10.981, -9.515], [-1.91, 8.192, -7.824], [-1.944, 2.734, -7.721], [-0.014, 4.113, -7.808], [-5.806, 8.235, -7.64], [-3.854, 4.112, -7.777], [-3.852, 9.551, -7.667], [-3.86, 5.469, -5.814], [-1.926, 6.847, -5.854], [-7.732, 5.477, -5.767], [-5.801, 6.83, -5.763], [-0.007, 5.465, -5.825], [-1.934, 1.36, -5.803], [-1.935, 8.208, -3.869], [-3.869, 4.104, -3.869], [1.935, 2.736, -3.869], [-3.869, 9.576, -3.869], [-1.935, 2.736, -3.869], [0.0, 4.104, -3.869], [-3.869, 5.472, -1.935], [-1.935, 6.84, -1.935], [-7.738, 5.472, -1.935], [-5.804, 6.84, -1.935], [0.0, 5.472, -1.935], [-1.935, 1.368, -1.935], [-1.935, 8.208, 0.0], [-3.869, 4.104, 0.0], [-5.804, 8.208, 0.0], [-3.869, 9.576, 0.0], [-1.935, 2.736, 0.0], [0.0, 4.104, 0.0], [-3.869, 5.472, 1.935], [-1.935, 6.84, 1.935], [-7.738, 5.472, 1.935], [-5.804, 6.84, 1.935], [0.0, 5.472, 1.935], [-1.935, 1.368, 1.935], [-1.935, 8.208, 3.869], [-3.869, 4.104, 3.869], [-5.804, 8.208, 3.869], [-3.869, 9.576, 3.869], [-1.935, 2.736, 3.869], [0.0, 4.104, 3.869], [-3.848, 5.48, 5.809], [-1.929, 6.872, 5.82], [-7.763, 5.461, 5.822], [-5.799, 6.808, 5.821], [-0.002, 5.483, 5.737], [-1.948, 1.364, 5.828], [0.009, 4.005, 7.555], [-3.829, 4.143, 7.796], [-3.919, 9.604, 7.823], [-1.941, 8.304, 7.713], [-1.962, 2.717, 7.779], [-5.774, 8.13, 7.779], [-0.016, 5.479, 9.337], [3.735, 5.542, 9.756], [-1.902, 6.981, 9.647], [-3.672, 5.396, 9.813], [-5.717, 6.647, 9.759], [1.782, 6.926, 9.818], [-0.079, 3.818, 10.897], [-0.377, 7.638, 11.338], [-5.896, 8.176, 11.569], [-4.3, 10.104, 11.92], [-3.272, 4.216, 11.951], [-1.147, 2.514, 12.758], [-5.412, 5.437, 12.794], [-3.044, 7.917, 12.852], [0.625, 5.34, 12.881], [-1.152, 6.667, 12.859], [-4.173, 6.662, 14.308], [-0.276, 3.907, 14.316], [-2.207, 9.4, 14.336], [1.705, 6.686, 14.371], [-2.185, 5.331, 14.45], [-0.268, 8.03, 14.506], [-4.172, 10.775, 14.597], [-6.084, 8.019, 14.605], [-5.086, 5.295, 16.089], [-1.254, 2.588, 16.097], [-3.171, 8.04, 16.109], [0.698, 5.31, 16.136], [-1.226, 6.676, 16.047], [-5.106, 9.405, 16.079], [-3.163, 3.953, 16.058], [-7.041, 6.676, 16.074], [-0.263, 8.05, 17.774], [-4.132, 10.78, 17.798], [-2.198, 5.312, 17.757], [-6.072, 8.039, 17.796], [-0.266, 3.941, 17.755], [-4.132, 6.673, 17.738], [1.667, 6.674, 17.755], [-2.199, 9.406, 17.742], [0.701, 5.315, 19.415], [-3.158, 8.047, 19.39], [-1.239, 2.571, 19.391], [-5.098, 5.304, 19.406], [-7.037, 6.673, 19.432], [-3.159, 3.943, 19.436], [-5.104, 9.404, 19.432], [-1.228, 6.676, 19.439], [-6.069, 8.045, 21.049], [-2.191, 5.313, 21.048], [-4.127, 10.767, 21.078], [-0.271, 8.058, 21.082], [-2.185, 9.416, 21.104], [1.663, 6.666, 21.139], [-4.128, 6.674, 21.118], [-0.267, 3.941, 21.132]]}, "structure_relaxed_in_r2scan": {"lattice_angstrom": [[3.869, 5.472, 0.0], [-7.738, 5.472, 0.0], [0.214, 2.199, 39.724]], "species": ["Zr", "Zr", "Zr", "Zr", "C", "C", "C", "C", "Zr", "Zr", "C", "Zr", "Zr", "P", "P", "Al", "Al", "P", "Al", "P", "Al", "P", "P", "Al", "P", "Al", "P", "Al", "P", "Al", "P", "Al", "Al", "Al", "P", "Al", "P", "P", "Al", "P", "Al", "P", "Al", "P", "Al", "P", "Al", "P", "Al", "P", "Al", "P", "Al", "P", "Al", "P", "Al", "P", "Al", "P", "Al", "P", "Al", "P", "Al", "P", "Al", "P", "Al", "P", "Al", "P", "Al", "P", "Al", "P", "Al", "P", "Al", "P", "P", "P", "P", "Al", "Al", "Al", "Al", "Al", "P", "Al", "P", "P", "P", "Al", "Al", "P", "P", "Zr", "Zr", "Zr", "Zr", "C", "C", "C", "C", "C", "Zr", "Zr", "Zr", "Zr", "Zr", "Zr", "Zr", "Zr", "C", "C", "C", "C", "Zr", "Zr", "Zr", "Zr", "C", "C", "C", "C", "Zr", "Zr", "Zr", "Zr", "C", "C", "C", "C", "Zr", "Zr", "Zr", "Zr", "C", "C", "C", "C"], "cartesian_positions_angstrom": [[2.442, 5.856, -17.123], [-3.44, 5.809, -17.063], [0.444, 3.096, -17.062], [-1.472, 8.612, -17.004], [-5.352, 7.194, -16.909], [-3.432, 9.909, -16.912], [0.452, 7.217, -16.853], [-1.449, 4.512, -16.848], [-6.255, 5.75, -15.42], [-2.585, 3.212, -15.438], [-4.35, 4.532, -15.37], [-4.388, 8.516, -15.355], [-0.331, 5.823, -15.336], [-0.636, 1.686, -14.827], [-2.214, 7.288, -14.282], [0.908, 3.425, -13.994], [-3.778, 5.503, -13.747], [1.492, 6.776, -13.422], [3.213, 5.084, -13.433], [-5.529, 6.981, -13.224], [-1.966, 8.28, -11.93], [-0.001, 4.004, -11.763], [-3.854, 4.159, -11.733], [-1.98, 2.722, -11.561], [-3.869, 9.62, -11.394], [-5.766, 8.215, -11.285], [-1.924, 6.871, -9.904], [-0.018, 5.453, -9.812], [1.907, 6.819, -9.647], [-3.841, 5.465, -9.738], [-5.778, 6.791, -9.475], [-3.868, 10.981, -9.524], [-1.919, 8.182, -7.852], [-1.945, 2.728, -7.729], [-0.018, 4.116, -7.808], [-5.807, 8.238, -7.646], [-3.86, 4.105, -7.784], [-3.852, 9.554, -7.665], [-3.861, 5.464, -5.826], [-1.932, 6.852, -5.856], [-7.731, 5.477, -5.773], [-5.8, 6.832, -5.761], [-0.013, 5.464, -5.834], [-1.938, 1.36, -5.799], [-1.935, 8.208, -3.869], [-3.869, 4.104, -3.869], [1.935, 2.736, -3.869], [-3.869, 9.576, -3.869], [-1.935, 2.736, -3.869], [0.0, 4.104, -3.869], [-3.869, 5.472, -1.935], [-1.935, 6.84, -1.935], [-7.738, 5.472, -1.935], [-5.804, 6.84, -1.935], [0.0, 5.472, -1.935], [-1.935, 1.368, -1.935], [-1.935, 8.208, 0.0], [-3.869, 4.104, 0.0], [-5.804, 8.208, 0.0], [-3.869, 9.576, 0.0], [-1.935, 2.736, 0.0], [0.0, 4.104, 0.0], [-3.869, 5.472, 1.935], [-1.935, 6.84, 1.935], [-7.738, 5.472, 1.935], [-5.804, 6.84, 1.935], [0.0, 5.472, 1.935], [-1.935, 1.368, 1.935], [-1.935, 8.208, 3.869], [-3.869, 4.104, 3.869], [-5.804, 8.208, 3.869], [-3.869, 9.576, 3.869], [-1.935, 2.736, 3.869], [0.0, 4.104, 3.869], [-3.831, 5.485, 5.817], [-1.908, 6.877, 5.82], [-7.738, 5.462, 5.83], [-5.779, 6.818, 5.814], [0.02, 5.485, 5.745], [-1.925, 1.368, 5.808], [0.047, 4.007, 7.556], [-3.797, 4.152, 7.792], [-3.87, 9.614, 7.823], [-1.897, 8.303, 7.726], [-1.93, 2.717, 7.766], [-5.73, 8.141, 7.781], [0.056, 5.481, 9.344], [3.796, 5.589, 9.739], [-1.844, 6.946, 9.635], [-3.627, 5.389, 9.835], [-5.653, 6.679, 9.744], [1.844, 6.932, 9.768], [-0.029, 3.82, 10.912], [-0.437, 7.63, 11.398], [-5.81, 8.245, 11.549], [-4.244, 10.158, 11.894], [-3.287, 4.19, 11.984], [-1.181, 2.494, 12.758], [-5.408, 5.451, 12.85], [-3.092, 7.955, 12.916], [0.604, 5.331, 12.919], [-1.203, 6.677, 12.921], [-4.195, 6.649, 14.355], [-0.315, 3.906, 14.322], [-2.232, 9.404, 14.377], [1.668, 6.687, 14.395], [-2.21, 5.344, 14.491], [-0.313, 8.015, 14.548], [-4.195, 10.776, 14.604], [-6.109, 8.012, 14.621], [-5.115, 5.29, 16.134], [-1.289, 2.583, 16.125], [-3.201, 8.044, 16.174], [0.67, 5.31, 16.175], [-1.26, 6.676, 16.085], [-5.145, 9.397, 16.095], [-3.201, 3.939, 16.095], [-7.074, 6.674, 16.092], [-0.293, 8.047, 17.8], [-4.161, 10.777, 17.818], [-2.229, 5.308, 17.784], [-6.108, 8.035, 17.818], [-0.3, 3.94, 17.771], [-4.158, 6.669, 17.764], [1.634, 6.671, 17.773], [-2.23, 9.403, 17.771], [0.674, 5.31, 19.419], [-3.193, 8.04, 19.42], [-1.273, 2.56, 19.405], [-5.133, 5.298, 19.428], [-7.067, 6.667, 19.437], [-3.192, 3.942, 19.452], [-5.138, 9.401, 19.444], [-1.265, 6.675, 19.456], [-6.094, 8.027, 21.048], [-2.236, 5.311, 21.034], [-4.163, 10.754, 21.086], [-0.303, 8.047, 21.085], [-2.214, 9.413, 21.119], [1.636, 6.664, 21.128], [-4.16, 6.673, 21.129], [-0.297, 3.93, 21.14]]}}], "notes_on_the_results": {"notes": ["the search could add or remove atoms at the chemical potentials given, as if from a reservoir, and the interface energy includes what that gained; had the two crystals been their only source, with pure elements left over, the same cells would give 2.23 J/m², or less if those elements reacted in turn"]}, "run_times": ["structure search with the learned potential PET-MAD, 3 runs (93 to 154 atoms): 597 to 664 s each on 16 vCPUs (AMD EPYC).", "r²SCAN relaxation in our DFT code (142 atoms): 110 s on 16 vCPUs (AMD EPYC).", "r²SCAN single point in our DFT code (142 atoms): 281 s on 16 vCPUs (AMD EPYC)."]}